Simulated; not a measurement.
{"material": "ZnO with Mg on 50% of the cation sites, with the dopants in quasi-random arrangement 2, stress-free", "series": ["ZnO with 24 Mg on cation sites, in a cell of 48 formula units, stress-free: the dopants' arrangement changes", "ZnO with n Mg on cation sites, in a cell of 48 formula units, with the dopants in quasi-random arrangement 2, stress-free: the number n changes"], "method": "Plane-wave PAW DFT in our DFT code, with static nuclei, in a neutral periodic cell of 48 formula units, Zn24Mg24O48. Structures were searched with the learned potential PET-MAD, which also proposed the steps, and relaxed on r²SCAN+rVV10's forces at the k-point (¼, ¼, ¼). Values in r²SCAN, PBEsol and LDA are each relaxed again in that functional, on its own lattice, and HSE06's are single points on the r²SCAN+rVV10 structures. Energies, gaps and charges are taken on four k-points that include Γ, after a search for lower electronic states, which also tries spin in the main method, and in the others if the gap is narrow. A gap is between the last filled and the first empty level there, a defect's included. The smooth cutoff is centred at 570 eV, or 510 eV in HSE06. The cell's size and c/a are free, and it keeps its hexagonal or cubic shape. The cations are in one fixed quasi-random arrangement. Coordinations are Hoppe's effective ones, with their weighted bond lengths. The layered structure is the wurtzite's own cell, relaxed with each column's mean buckling held at zero, so it needn't be a minimum. Rock salt and zinc blende have a quasi-random arrangement of their own. Two cells' levels are lined up by the mean electrostatic potential at their O atoms. There is no vibrational, surface or interface energy.", "known_errors": ["The checks against measurements give mean differences, for r²SCAN+rVV10 unless another method is named. Our marks were set beforehand. A value's is in brackets, and changes between compositions or stresses have to be within 50% of their size, with 80% going the right way.", "The lattice constant a, against AlScN and GaScN films: 0.8% off on 13 values (mark 1%); the changes are 31% off; 9 of 9 go the right way. This met our marks.", "The ratio c/a, against AlScN, AlBN, GaScN and ZnMgO films: 0.9% off on 20 values (mark 1.5%); the changes are 33% off; 12 of 12 go the right way. This met our marks.", "The HSE06 gap, against AlScN, AlBN, AlYN and ZnMgO films: 12% off on 13 values (mark 10%); the changes are 39% off; 7 of 8 go the right way. This missed our marks.", "The dopant's share past which rock salt is lower than wurtzite, against where it first appears in films: 33% off on 4 values (mark 25%). This missed our marks. It's 49% against 35 to 40% in AlScN, 37% against 58% in ZnMgO, and 19% against 30% in AlCrN.", "Other dopants weren't checked, nor the effects of vacancies or strain.", "VASP's r²SCAN+rVV10 differs by 1% on 7 energies (of 339 meV per formula unit on average).", "In undoped crystals, on 33 energies (of 350 meV per formula unit on average), the differences from the RPA are 3% for r²SCAN+rVV10, 5% for r²SCAN, 9% for PBEsol, 6% for LDA and 4% for HSE06.", "A doped cell's stress-free phases are searched twice, the second time harder. So a lower form may remain.", "Another quasi-random arrangement of the dopants changed 36 energies between phases by 5% on average, and 27 meV per formula unit at most."], "energy_over_the_wurtzite_phase_meV_per_formula_unit": {"layered hexagonal (held flat)": {"r²SCAN+rVV10": 6.0, "r²SCAN": 17.4, "PBEsol": 18.7, "LDA": 9.0, "HSE06": 31.2, "methods_agree_on_the_sign": "yes"}, "rock salt": {"r²SCAN+rVV10": -54.3, "r²SCAN": -7.4, "PBEsol": -4.0, "LDA": -33.4, "HSE06": 40.5, "methods_agree_on_the_sign": "no"}, "zinc blende": {"r²SCAN+rVV10": 36.1, "r²SCAN": 36.4, "PBEsol": 32.0, "LDA": 31.5, "HSE06": 40.6, "methods_agree_on_the_sign": "yes"}}, "lowest_of_these": {"r²SCAN+rVV10": "rock salt", "r²SCAN": "rock salt", "PBEsol": "rock salt", "LDA": "rock salt", "HSE06": "wurtzite"}, "changes": {"from": "ZnO with Mg on 50% of the cation sites, stress-free", "the wurtzite phase's own energy, in meV per formula unit": {"r²SCAN+rVV10": -0.1, "r²SCAN": -0.1, "PBEsol": -0.2, "LDA": -0.2, "HSE06": -0.1, "methods_agree_on_the_sign": "too close to tell"}, "the layered hexagonal (held flat) phase's energy over the wurtzite phase's, in meV per formula unit": {"r²SCAN+rVV10": -0.1, "r²SCAN": -0.1, "PBEsol": -0.2, "LDA": -0.2, "HSE06": -0.1, "methods_agree_on_the_sign": "too close to tell"}, "the rock salt phase's energy over the wurtzite phase's, in meV per formula unit": {"r²SCAN+rVV10": -0.1, "r²SCAN": -0.1, "PBEsol": 0.0, "LDA": 0.0, "HSE06": -0.1, "methods_agree_on_the_sign": "too close to tell"}, "the zinc blende phase's energy over the wurtzite phase's, in meV per formula unit": {"r²SCAN+rVV10": 0.0, "r²SCAN": 0.0, "PBEsol": 0.0, "LDA": 0.1, "HSE06": 0.1, "methods_agree_on_the_sign": "too close to tell"}, "the wurtzite phase's gap, in eV": {"r²SCAN+rVV10": -0.03, "r²SCAN": -0.03, "PBEsol": -0.02, "LDA": -0.03, "HSE06": -0.01, "methods_agree_on_the_sign": "too close to tell"}, "the wurtzite phase's last filled and first empty levels, in eV": {"HSE06": [0.02, 0.0]}}, "phases": {"wurtzite": {"search": "PET-MAD relaxed 51 starts, of which 51 kept this phase, and r²SCAN+rVV10 refined 2.", "r²SCAN+rVV10": {"a_A": 3.247, "c_A": 5.133, "c_over_a": 1.581, "mean_u": 0.3853, "least_and_most_buckling_of_a_column_A": [0.58, 0.59], "volume_per_cation_site_A3": 23.43, "by_element": {"Mg": {"coordination": 4.0, "bond_A": 1.963, "bader_charge_e": 1.73}, "Zn": {"coordination": 4.0, "bond_A": 1.973, "bader_charge_e": 1.27}, "O": {"coordination": 4.0, "bond_A": 1.968, "bader_charge_e": -1.5}}}, "r²SCAN": {"a_A": 3.254, "c_A": 5.152}, "PBEsol": {"a_A": 3.254, "c_A": 5.156}, "LDA": {"a_A": 3.215, "c_A": 5.094}, "gap_eV": {"r²SCAN+rVV10": 2.41, "r²SCAN": 2.45, "PBEsol": 1.84, "LDA": 1.95, "HSE06": 3.7}}, "layered hexagonal (held flat)": {"r²SCAN+rVV10": {"a_A": 3.452, "c_A": 4.285, "c_over_a": 1.241, "mean_u": 0.5, "least_and_most_buckling_of_a_column_A": [0.0, 0.0], "volume_per_cation_site_A3": 22.12, "by_element": {"Mg": {"coordination": 4.8, "bond_A": 2.031, "bader_charge_e": 1.74}, "Zn": {"coordination": 4.7, "bond_A": 2.041, "bader_charge_e": 1.3}, "O": {"coordination": 4.8, "bond_A": 2.036, "bader_charge_e": -1.52}}}, "r²SCAN": {"a_A": 3.46, "c_A": 4.297}, "PBEsol": {"a_A": 3.46, "c_A": 4.309}, "LDA": {"a_A": 3.421, "c_A": 4.249}, "gap_eV": {"r²SCAN+rVV10": 2.23, "r²SCAN": 2.27, "PBEsol": 1.66, "LDA": 1.78, "HSE06": 3.48}, "last_filled_and_first_empty_levels'_shifts_from_the_wurtzite_phase_eV": {"HSE06": [0.39, 0.17]}}, "rock salt": {"search": "PET-MAD relaxed 51 starts, of which 51 kept this phase, and r²SCAN+rVV10 refined 2.", "r²SCAN+rVV10": {"a_A": 4.226, "volume_per_cation_site_A3": 18.87, "by_element": {"Zn": {"coordination": 6.0, "bond_A": 2.124, "bader_charge_e": 1.32}, "Mg": {"coordination": 6.0, "bond_A": 2.101, "bader_charge_e": 1.75}, "O": {"coordination": 6.0, "bond_A": 2.112, "bader_charge_e": -1.53}}}, "r²SCAN": {"a_A": 4.237}, "PBEsol": {"a_A": 4.24}, "LDA": {"a_A": 4.188}, "gap_eV": {"r²SCAN+rVV10": 2.96, "r²SCAN": 2.95, "PBEsol": 2.18, "LDA": 2.43, "HSE06": 4.13}, "last_filled_and_first_empty_levels'_shifts_from_the_wurtzite_phase_eV": {"HSE06": [0.37, 0.8]}}, "zinc blende": {"search": "PET-MAD relaxed 51 starts, of which 51 kept this phase, and r²SCAN+rVV10 refined 2.", "r²SCAN+rVV10": {"a_A": 4.543, "volume_per_cation_site_A3": 23.45, "by_element": {"Zn": {"coordination": 4.0, "bond_A": 1.973, "bader_charge_e": 1.26}, "Mg": {"coordination": 4.0, "bond_A": 1.962, "bader_charge_e": 1.73}, "O": {"coordination": 4.0, "bond_A": 1.967, "bader_charge_e": -1.49}}}, "r²SCAN": {"a_A": 4.555}, "PBEsol": {"a_A": 4.557}, "LDA": {"a_A": 4.501}, "gap_eV": {"r²SCAN+rVV10": 2.36, "r²SCAN": 2.39, "PBEsol": 1.78, "LDA": 1.9, "HSE06": 3.61}, "last_filled_and_first_empty_levels'_shifts_from_the_wurtzite_phase_eV": {"HSE06": [-0.03, -0.12]}}}, "r²SCAN+rVV10_structure_of_the_wurtzite_phase": {"cell_A": [[9.741, 0.0, 0.0], [0.0, 11.248, 0.0], [0.0, 0.0, 10.267]], "fractional_positions": {"Mg": "0.9996 0.0000 0.9995; 0.0016 0.1678 0.7473; 0.0009 0.4988 0.9981; 0.0025 0.6655 0.2491; 0.0002 0.6680 0.7501; 0.3325 0.9994 0.0003; 0.5000 0.2508 0.9994; 0.3329 0.1684 0.2484; 0.4995 0.4175 0.2493; 0.3322 0.0010 0.5006; 0.3323 0.5005 0.9972; 0.5019 0.7502 0.0006; 0.4988 0.9157 0.2517; 0.4987 0.7495 0.4998; 0.5004 0.9177 0.7508; 0.6656 0.1678 0.2491; 0.8354 0.4169 0.2489; 0.6661 0.0006 0.5000; 0.6675 0.1658 0.7502; 0.6676 0.5004 0.9989; 0.8336 0.9170 0.2501; 0.8347 0.7489 0.4994; 0.6679 0.6665 0.7488; 0.8319 0.9152 0.7499", "Zn": "0.1646 0.2504 0.9993; 0.9995 0.1665 0.2507; 0.1656 0.4184 0.2485; 0.9983 0.9981 0.5013; 0.1686 0.2503 0.4986; 0.1675 0.4162 0.7493; 0.1669 0.7508 0.9988; 0.1671 0.9183 0.2497; 0.0001 0.4994 0.5020; 0.1664 0.7492 0.4991; 0.1668 0.9174 0.7496; 0.4986 0.2511 0.5017; 0.3322 0.1674 0.7521; 0.5000 0.4163 0.7521; 0.3333 0.6658 0.2489; 0.3331 0.5002 0.5010; 0.3349 0.6696 0.7503; 0.6660 0.9993 0.0030; 0.8347 0.2484 0.0004; 0.8317 0.2511 0.5003; 0.8338 0.4141 0.7509; 0.8323 0.7492 0.0020; 0.6671 0.6640 0.2516; 0.6666 0.4987 0.5015", "O": "0.9991 0.0000 0.1909; 0.1657 0.2505 0.1926; 0.9997 0.1662 0.4445; 0.1667 0.4171 0.4419; 0.9983 0.0002 0.6950; 0.1675 0.2504 0.6912; 0.0001 0.1654 0.9391; 0.1669 0.4168 0.9418; 0.9995 0.5008 0.1895; 0.1670 0.7509 0.1923; 0.0000 0.6657 0.4412; 0.1665 0.9170 0.4431; 0.9999 0.5008 0.6948; 0.1667 0.7503 0.6923; 0.9999 0.6658 0.9422; 0.1662 0.9177 0.9428; 0.3346 0.0012 0.1925; 0.4997 0.2511 0.1912; 0.3339 0.1662 0.4401; 0.4995 0.4171 0.4412; 0.3341 0.0006 0.6926; 0.5005 0.2495 0.6950; 0.3334 0.1663 0.9454; 0.5001 0.4175 0.9453; 0.3336 0.4998 0.1893; 0.5012 0.7500 0.1928; 0.3334 0.6664 0.4420; 0.4987 0.9166 0.4440; 0.3342 0.5013 0.6940; 0.5023 0.7514 0.6921; 0.3349 0.6674 0.9433; 0.4989 0.9164 0.9431; 0.6658 0.9999 0.1969; 0.8327 0.2501 0.1935; 0.6654 0.1669 0.4419; 0.8337 0.4171 0.4407; 0.6667 0.0000 0.6919; 0.8334 0.2485 0.6929; 0.6658 0.1663 0.9425; 0.8336 0.4163 0.9444; 0.6675 0.4983 0.1910; 0.8348 0.7497 0.1958; 0.6664 0.6666 0.4456; 0.8315 0.9155 0.4424; 0.6673 0.4994 0.6946; 0.8340 0.7496 0.6911; 0.6664 0.6662 0.9407; 0.8331 0.9164 0.9428"}}, "run_times": ["one phase's search with PET-MAD, and its r²SCAN+rVV10 relaxations in our DFT code, 6 runs (96 atoms): 46 to 203 s each on 8 vCPUs (AMD EPYC, Intel Xeon).", "one route's r²SCAN+rVV10 relaxations and elastic bands in our DFT code, with starts and steps from PET-MAD (96 atoms): 783 s on 8 vCPUs (Intel Xeon).", "r²SCAN+rVV10 single points in our DFT code, with a search for lower electronic states and Bader charges (96 atoms): 708 s on 8 vCPUs (AMD EPYC).", "the phases, bands and saddle relaxed again in r²SCAN, in our DFT code, with steps from PET-MAD (96 atoms): 480 s on 8 vCPUs (Intel Xeon).", "r²SCAN single points in our DFT code, with a search for lower electronic states (96 atoms): 106 s on 8 vCPUs (AMD EPYC).", "the phases, bands and saddle relaxed again in PBEsol, in our DFT code, with steps from PET-MAD (96 atoms): 429 s on 8 vCPUs (Intel Xeon).", "PBEsol single points in our DFT code, with a search for lower electronic states (96 atoms): 105 s on 8 vCPUs (Intel Xeon).", "the phases, bands and saddle relaxed again in LDA, in our DFT code, with steps from PET-MAD (96 atoms): 321 s on 8 vCPUs (Intel Xeon).", "LDA single points in our DFT code, with a search for lower electronic states (96 atoms): 95 s on 8 vCPUs (Intel Xeon).", "HSE06 single points in our DFT code, with a search for lower electronic states (96 atoms): 1,168 s on 16 vCPUs (Intel Xeon)."]}